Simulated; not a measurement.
{"material": "amorphous Si₆₀Al₄₀ oxynitride with 36% N", "family": "silicate glasses and oxynitrides", "design": {"base": "Si", "second": "Al", "second_percent": 40, "third": null, "third_percent": 0, "fourth": null, "fourth_percent": 0, "nitrogen": 36}, "nominal_atomic_percent": {"Al": 15.84, "N": 21.74, "O": 38.66, "Si": 23.76}, "method": "One cell of this glass, which learned potentials quenched from the melt and DFT then relaxed. One cell's values scatter about the glass's. Springs kept the hot anions from pairing. So fast a quench leaves more disorder than a real glass has, and the composition may really crystallise or unmix. VASP then calculated the cells in r²SCAN+rVV10 at one k-point, without spin. A cell counts as relaxed if no force is over 0.15 eV/Å. A learned potential proposes how the ions follow a strain or a field, and directions in which it slides are pinned. That can leave one cell's modulus a fifth too high. The moduli are Voigt's averages, an upper bound. Neighbours are counted within 1.32 times the cation's usual distance to its three nearest anions, and their means are over the cations. The mean bond length averages each kind of bond's median. The formation energy is from the elements' crystals and molecules, whose runs had their own cutoff and k-meshes, with no correction. The electrons' responses are plain r²SCAN's. The spectrum is of independent electrons on a finer mesh, with the empty bands raised by HSE06's shift. Tauc's line is fitted where α is 30,000 to 200,000 per cm, and no gap is given where it ends well below the cells' lowest transitions. The index is at 633 nm, from ε∞ in a finite field, with that spectrum's dispersion.", "check_against_measurements": {"summary": "Against measurements on dense films and bulk glasses of oxides and oxynitrides, this method's mean error, and its root-mean-square error in a change, were: density 1% low and 5% (45 cases); Young's modulus 18% low and 21% (29 cases); index 1% high and 3% (34 cases); dielectric constant κ 3% low and 37% (76 cases); Tauc gap 13% low and 23% (31 cases, and 1 with no value). Over amorphous materials of all sorts, they were 1% high and 2% for 50 bond lengths, and 1% high and 13% for 53 coordination numbers. No formation energy or thermal conductivity was compared.", "properties": {"density": {"bar": "met", "least_change_taken_as_resolved": "12%"}, "Young's modulus": {"bar": "missed, with an error in a change of 21% (23% among films), against a bar of 11% and 64% for predicting no change", "least_change_taken_as_resolved": "26%"}, "refractive index": {"bar": "missed, with an error in a change of 4.1% among films, against a bar of 3.5% and 19% for predicting no change", "least_change_taken_as_resolved": "7%"}, "dielectric constant κ": {"bar": "missed, with an error in a change of 37% (45% among films), against a bar of 15% and 90% for predicting no change", "least_change_taken_as_resolved": "45%"}, "Tauc gap": {"bar": "missed, with an error in a change of 23%, against a bar of 9% and 39% for predicting no change", "least_change_taken_as_resolved": "26%"}, "mean bond length": {"bar": "missed, with an error in a change of 2.7% among films, against a bar of 2% and 22% for predicting no change", "least_change_taken_as_resolved": "4%"}, "mean coordination number": {"bar": "missed, with an error in a change of 13% (15% among films), against a bar of 10% and 69% for predicting no change", "least_change_taken_as_resolved": "17%"}}}, "atoms_in_the_cell": {"Al": 16, "N": 22, "O": 39, "Si": 24}, "density_g_per_cm3": 2.7, "youngs_modulus_gpa": 141.451, "mean_coordination": 4.075, "mean_bond_length_angstrom": 1.741, "formation_energy_ev_per_atom": -2.279, "bulk_modulus_gpa": 94.175, "shear_modulus_gpa": 56.596, "failures": [], "structure_from_the_learned_potential": {"cubic_cell_side_angstrom": 10.794, "positions_angstrom": {"Al": [[5.596, 5.655, 0.228], [3.429, 7.508, 5.474], [9.043, 4.345, 7.126], [10.266, 7.811, 1.855], [3.083, 6.708, 0.432], [6.485, 6.123, 6.11], [2.39, 9.897, 6.174], [8.775, 1.576, 1.778], [5.959, 8.809, 7.063], [0.017, 0.572, 3.073], [0.447, 5.708, 8.193], [3.004, 1.558, 10.187], [8.602, 4.665, 1.294], [2.747, 4.535, 9.369], [1.375, 6.047, 3.52], [0.262, 10.369, 0.188]], "N": [[5.221, 7.653, 5.729], [2.376, 2.807, 8.974], [2.502, 6.042, 4.997], [8.528, 2.975, 0.66], [7.129, 4.685, 7.022], [1.297, 10.141, 2.73], [2.519, 5.648, 7.769], [9.943, 2.281, 3.177], [5.964, 8.808, 8.946], [10.578, 10.244, 9.199], [1.876, 6.026, 1.634], [6.657, 6.029, 9.604], [0.775, 9.965, 5.397], [0.081, 8.546, 0.325], [7.294, 7.441, 7.172], [0.452, 7.636, 3.447], [4.548, 0.643, 9.774], [8.884, 7.913, 8.973], [0.371, 4.467, 3.657], [6.857, 6.384, 4.261], [6.572, 3.126, 9.497], [0.643, 7.551, 8.417]], "O": [[8.548, 4.539, 3.136], [6.936, 0.499, 9.55], [5.85, 9.572, 0.696], [9.719, 6.02, 7.114], [4.389, 4.354, 5.77], [3.72, 0.601, 2.356], [9.487, 8.429, 6.068], [9.22, 3.55, 5.601], [4.813, 7.063, 0.968], [1.669, 2.042, 2.755], [8.659, 4.274, 9.023], [6.22, 3.795, 3.904], [5.81, 10.377, 6.421], [3.839, 3.238, 3.335], [0.073, 3.985, 7.791], [7.23, 9.173, 4.338], [10.164, 0.555, 1.35], [5.051, 1.766, 5.061], [3.029, 7.595, 9.721], [9.478, 10.383, 4.109], [2.897, 8.37, 7.077], [3.949, 5.163, 10.504], [3.357, 2.632, 0.771], [0.497, 3.675, 1.034], [8.723, 8.58, 2.258], [2.832, 8.905, 4.597], [9.157, 1.784, 8.916], [1.101, 5.282, 9.939], [5.392, 1.903, 7.546], [1.987, 0.258, 0.314], [6.818, 5.236, 1.607], [9.914, 5.89, 1.063], [9.297, 0.11, 6.812], [3.341, 8.978, 1.381], [2.047, 3.422, 6.286], [3.337, 0.442, 6.569], [5.238, 8.394, 3.066], [7.707, 0.348, 2.43], [0.559, 1.432, 7.477]], "Si": [[2.816, 4.864, 6.162], [10.443, 8.512, 9.477], [2.323, 7.399, 8.305], [8.184, 9.785, 3.16], [9.932, 9.929, 5.692], [9.0, 7.502, 7.283], [6.977, 4.616, 8.67], [1.254, 8.998, 3.987], [1.308, 2.847, 7.652], [9.699, 3.734, 4.132], [7.16, 7.567, 8.947], [0.682, 5.284, 0.733], [5.796, 1.646, 9.084], [8.291, 2.815, 9.81], [6.171, 7.937, 4.292], [4.851, 3.284, 4.61], [5.753, 10.179, 9.953], [4.88, 0.874, 6.408], [0.546, 3.192, 2.571], [10.076, 0.654, 8.157], [6.963, 5.068, 3.295], [4.913, 8.59, 1.532], [3.27, 2.172, 2.282], [2.599, 10.381, 1.729]]}}, "structure_relaxed_by_dft": {"cubic_cell_side_angstrom": 10.781, "positions_angstrom": {"Al": [[5.59, 5.638, 0.229], [3.423, 7.497, 5.467], [9.028, 4.335, 7.129], [10.24, 7.808, 1.851], [3.087, 6.704, 0.433], [6.471, 6.108, 6.107], [2.391, 9.881, 6.167], [8.757, 1.57, 1.778], [5.942, 8.793, 7.057], [0.023, 0.586, 3.068], [0.44, 5.7, 8.18], [3.001, 1.553, 10.168], [8.593, 4.664, 1.284], [2.737, 4.524, 9.361], [1.376, 6.053, 3.503], [0.262, 10.362, 0.189]], "N": [[5.212, 7.632, 5.73], [2.369, 2.797, 8.953], [2.498, 6.033, 4.982], [8.526, 2.97, 0.664], [7.114, 4.677, 7.016], [1.301, 10.14, 2.738], [2.513, 5.643, 7.756], [9.937, 2.281, 3.177], [5.952, 8.802, 8.936], [10.569, 10.239, 9.19], [1.888, 6.014, 1.631], [6.645, 6.03, 9.595], [0.771, 9.944, 5.406], [0.085, 8.539, 0.327], [7.281, 7.431, 7.168], [0.437, 7.632, 3.439], [4.545, 0.637, 9.762], [8.878, 7.907, 8.971], [0.377, 4.47, 3.65], [6.859, 6.38, 4.257], [6.558, 3.126, 9.497], [0.639, 7.547, 8.401]], "O": [[8.546, 4.538, 3.13], [6.941, 0.499, 9.56], [5.854, 9.556, 0.704], [9.706, 6.01, 7.118], [4.383, 4.343, 5.762], [3.729, 0.603, 2.348], [9.475, 8.408, 6.051], [9.21, 3.555, 5.597], [4.815, 7.048, 0.973], [1.678, 2.045, 2.746], [8.649, 4.274, 9.02], [6.231, 3.785, 3.905], [5.802, 10.356, 6.402], [3.843, 3.247, 3.324], [0.075, 3.977, 7.779], [7.221, 9.158, 4.342], [10.152, 0.56, 1.349], [5.046, 1.758, 5.046], [3.029, 7.593, 9.71], [9.477, 10.359, 4.097], [2.897, 8.356, 7.066], [3.945, 5.158, 10.481], [3.369, 2.632, 0.756], [0.507, 3.672, 1.028], [8.687, 8.567, 2.247], [2.824, 8.895, 4.592], [9.143, 1.789, 8.893], [1.092, 5.278, 9.922], [5.406, 1.895, 7.538], [1.984, 0.262, 0.316], [6.807, 5.223, 1.603], [9.901, 5.891, 1.064], [9.266, 0.099, 6.804], [3.335, 8.965, 1.379], [2.036, 3.413, 6.263], [3.33, 0.447, 6.566], [5.219, 8.384, 3.073], [7.685, 0.356, 2.442], [0.542, 1.428, 7.442]], "Si": [[2.806, 4.858, 6.145], [10.435, 8.506, 9.468], [2.319, 7.392, 8.295], [8.165, 9.777, 3.162], [9.917, 9.912, 5.685], [8.989, 7.494, 7.28], [6.964, 4.616, 8.663], [1.241, 8.988, 3.983], [1.302, 2.834, 7.633], [9.697, 3.735, 4.13], [7.154, 7.567, 8.943], [0.686, 5.285, 0.734], [5.793, 1.642, 9.082], [8.281, 2.809, 9.806], [6.157, 7.927, 4.295], [4.854, 3.278, 4.601], [5.745, 10.165, 9.947], [4.879, 0.873, 6.398], [0.554, 3.194, 2.568], [10.055, 0.649, 8.143], [6.963, 5.064, 3.294], [4.906, 8.577, 1.534], [3.28, 2.175, 2.269], [2.596, 10.372, 1.73]]}}, "run_times": ["melt and quench on the learned potential PET-MAD-S 1.6 (with VASP's single points, to correct its pressure), 6 runs (101 atoms): 3,281 to 7,999 s each on 4 vCPUs (AMD EPYC, Intel Xeon).", "r²SCAN+rVV10 relaxation in VASP, 6 runs (101 atoms): 188 to 410 s each on 16 vCPUs (AMD EPYC, Intel Xeon).", "r²SCAN response to a field in VASP, 4 runs (101 atoms): 552 to 1,775 s each on 16 vCPUs (AMD EPYC, Intel Xeon).", "r²SCAN+rVV10 force constants in VASP, 4 runs (101 atoms): 332 to 687 s each on 16 vCPUs (AMD EPYC, Intel Xeon).", "r²SCAN+rVV10 elastic constants in VASP, 6 runs (101 atoms): 553 to 1,101 s each on 16 vCPUs (AMD EPYC, Intel Xeon).", "HSE06 levels in VASP, 4 runs (101 atoms): 80 to 164 s each on 16 vCPUs (AMD EPYC, Intel Xeon).", "r²SCAN optical spectrum in VASP, 4 runs (101 atoms): 350 to 753 s each on 16 vCPUs (AMD EPYC, Intel Xeon).", "r²SCAN response to a field in VASP (again, by damped steps, as the Born charges had missed their sum rule) (101 atoms): 913 s on 16 vCPUs (Intel Xeon)."]}